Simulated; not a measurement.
{"subject": "Diffusion of Al along the coincidence interface of Cu(111) with Al-terminated α-Al2O3(0001)", "series": ["Solutes and the host's own atoms diffusing along the coincidence interface of Cu(111) with Al-terminated α-Al2O3(0001), in which the moving element changes", "Diffusion of Al along interfaces of Cu (fcc), in which the liner or cap changes"], "method": "Plane-wave PAW r²SCAN, at a cutoff of 540 eV, with no spin–orbit coupling, zero-point energy, tunnelling or entropy. The periodic cell has 175 sites and one defect, 9.1 Å from its images. Its size is fixed, as are the atoms at its second interface, 15.0 Å away through the Cu and 10.1 Å on the other side. The perfect crystal's cell has 108 sites, and meshes that are about as dense. A learned potential proposed the defect's forms and the hops between them, some of several atoms at once, from 4.5 Å into the Cu, where heights are negative, to 1.0 Å beyond the interface. The guest wasn't tried on the sites of the Al2O3 or inside that, where it may lie lower. An optimiser of ours then relaxed on r²SCAN's forces the forms that might be lowest, and the forms and saddles of the lowest routes, aiming at 0.03 eV/Å, on 6 k-points and with a Gaussian smearing of 0.25 eV. Those runs had no spin. It passed by those of the host's hops that the potential, corrected by the case's DFT results, put about 0.3 eV or more under their route's top. Hops in which atoms pass from site to site in a ring round the cell were left out. Each relaxed hop was traced from end to end, in steps that move no atom by more than about 1 Å, so a short one may have no points but its ends and its top. No frequencies were calculated. Each energy is a single point on 33 k-points, with a search for lower electronic states, extrapolated from a smearing of 0.15 eV. There the program solves a few k-points and interpolates to the rest, and the search's trials take a coarser mesh. The other methods are such single points on r²SCAN's deciding structures, on 33 k-points, scaled to their own volume of Cu: PBEsol (510 eV, lengths × 0.9964) and RPBE (510 eV, lengths × 1.0269). Lengths, charges and moments are r²SCAN's. A route is a chain of hops that carries Al on without end, at least partly along the named direction, and its migration barrier is its highest point over that defect's lowest form. A guest and its vacancy or extra atom travel together, within about half the cell's width, so routes on which they part are left out. Each activation energy counts from the lowest state in its own cell, so where the interface binds the mover it can have a higher one than the crystal and still carry more. An activation energy adds the cost of forming that defect from the lowest state of Al in the same cell, with the host's atoms taken from or given to the perfect crystal.", "known_errors": "In random cases without a gap, a second search, twice as hard and on another potential, changed the easiest direction's value by 0.03 eV on average (2% of the mean value), and by over 0.1 eV in 4 of 32, and the other direction's by 0.02 eV on average (1% of the mean value), and by over 0.1 eV in 3 of 32. In tests, mostly of metals' grain boundaries, a new search in a cell of about twice the area changed the easiest direction's value by 0.15 eV on average (8% of the mean value), and by over 0.1 eV in 7 of 12, and the other direction's by 0.13 eV on average (6% of the mean value), and by over 0.1 eV in 3 of 11. One ordered boundary or interface at 0 K isn't a real one, which is more disordered and has many routes.", "lab_check": "This sort missed its lab check, of activation energies along wires' interfaces. Differences between liners or caps were off by 0.39 eV, or 128% of their measured size. Real liners and caps are often amorphous, and ours are crystals.", "clean_interface": {"method": "r²SCAN", "surface_cells_of_wire_and_partner": [13, 4], "angle_between_their_shortest_lattice_vectors_deg": 13.9, "wire_strain_percent": 0, "partner_principal_strains_percent": [-4.2, -4.2], "wire_thickness_A": 15.0, "partner_thickness_A": 10.1, "wire_atoms_in_a_full_layer": 13, "wire_atoms_added_at_the_interface": 4, "wires_outer_layers": [{"atoms": 4, "spacing_from_the_partners_first_layer_A": 0.79}, {"atoms": 13, "spacing_from_the_partners_first_layer_A": 2.64}], "pairs_across_the_interface": {"Cu-Al": {"shortest_A": 2.63, "within_3.04_A": {"pairs_per_nm2": 30.6, "mean_A": 2.77}}, "Cu-O": {"shortest_A": 2.0, "within_2.38_A": {"pairs_per_nm2": 16.7, "mean_A": 2.08}}}, "work_of_parting_one_layer_within_the_wire_J_m2": 2.94, "found_by": "learned potentials' searches over translations and the number of the wire's atoms, with the lowest forms relaxed in r²SCAN. The orientation and termination were chosen, and the interface was kept sharp."}, "in_the_perfect_crystal": [{"defect": "Al on a site", "searched": {"PET-MAD": {"starts": 5, "forms": 1}, "r²SCAN": {"forms": 1}}, "forms": [{"form": "A", "Al": {"neighbours_A": {"Cu": [2.54, 2.54, 2.54, 2.54, 2.54, 2.54, 2.54, 2.55, 2.55, 2.55, 2.55, 2.55]}, "next_atom_beyond_those_A": 3.58, "Voronoi_volume_A3": 11.7, "from_the_nearest_Cu_site_A": 0.0, "Bader_charge_e": 1.75}, "over_the_lowest_form_eV": {"r²SCAN": 0.0}}], "lowest_form_over_the_lowest_state_of_Al_here_eV": {"r²SCAN": 0.0, "PBEsol": 0.0, "RPBE": 0.0}}, {"defect": "Al in place of Cu, with one Cu vacancy", "searched": {"PET-MAD": {"starts": 20, "forms": 8, "paths": 22}, "r²SCAN": {"forms": 8, "paths": 2, "further_tops_looked_at": 5}}, "forms": [{"form": "A", "Al": {"neighbours_A": {"Cu": [2.51, 2.51, 2.51, 2.51, 2.53, 2.53, 2.57, 2.57, 2.57, 2.57, 2.6]}, "next_atom_beyond_those_A": 3.49, "Voronoi_volume_A3": 12.6, "from_the_nearest_Cu_site_A": 0.07, "Bader_charge_e": 1.7}, "emptiest_Cu_site_before_it_was_emptied": {"neighbours_A": {"Cu": [2.53, 2.53, 2.53, 2.53, 2.53, 2.53, 2.53, 2.53, 2.53, 2.53, 2.53, 2.53]}, "next_atom_beyond_those_A": 3.58, "Voronoi_volume_A3": 11.4}, "nearest_atom_to_that_site_now_A": 2.46, "Al_to_that_A": 2.46, "over_the_lowest_form_eV": {"r²SCAN": 0.0}}, {"form": "B", "Al": {"neighbours_A": {"Cu": [2.54, 2.54, 2.54, 2.54, 2.54, 2.54, 2.54, 2.54, 2.55, 2.55, 2.55, 2.55]}, "next_atom_beyond_those_A": 3.58, "Voronoi_volume_A3": 11.6, "from_the_nearest_Cu_site_A": 0.02, "Bader_charge_e": 1.77}, "emptiest_Cu_site_before_it_was_emptied": {"neighbours_A": {"Cu": [2.53, 2.53, 2.53, 2.53, 2.53, 2.53, 2.53, 2.53, 2.53, 2.53, 2.53, 2.53]}, "next_atom_beyond_those_A": 3.58, "Voronoi_volume_A3": 11.4}, "nearest_atom_to_that_site_now_A": 2.49, "Al_to_that_A": 3.56, "over_the_lowest_form_eV": {"r²SCAN": 0.02}}], "lowest_form_over_the_lowest_state_of_Al_here_eV": {"r²SCAN": 1.13, "PBEsol": 1.2, "RPBE": 0.99}, "main_hops": [{"hop": 1, "between_forms": ["A", "A"], "atoms_that_move_A": [["Al", 2.38]], "Al_at_the_top": {"neighbours_A": {"Cu": [2.35, 2.35, 2.35, 2.35, 2.73, 2.73, 2.73, 2.73]}, "next_atom_beyond_those_A": 3.31, "Voronoi_volume_A3": 14.5, "Bader_charge_e": 1.72}, "top_over_its_two_ends_eV": {"r²SCAN": [0.68, 0.68]}, "top_over_the_lowest_form_eV": {"r²SCAN": 0.68}}, {"hop": 2, "between_forms": ["A", "B"], "atoms_that_move_A": [["Cu", 2.46]], "Cu_at_the_top": {"neighbours_A": {"Cu": [2.33, 2.34, 2.35, 2.35, 2.7, 2.72, 2.74], "Al": [2.7]}, "next_atom_beyond_those_A": 3.29, "Voronoi_volume_A3": 14.4, "Bader_charge_e": 0.02}, "top_over_its_two_ends_eV": {"r²SCAN": [0.76, 0.74]}, "top_over_the_lowest_form_eV": {"r²SCAN": 0.76}}], "lowest_route_in_any_direction": {"hops_in_a_repeat": 7, "repeat_A": 2.53, "highest_hop": 2, "migration_barrier_eV": {"r²SCAN": 0.76, "PBEsol": 0.78, "RPBE": 0.65}}}, {"defect": "Al as an interstitial, or on a site beside an interstitial Cu atom", "not_calculated": "The learned potential put this defect's forms, and any routes that it found, over 1 eV above another's."}], "at_the_interface": [{"defect": "Al on a site", "searched": {"PET-MAD": {"starts": 28, "forms": 12}, "r²SCAN": {"forms": 2}}, "forms": [{"form": "A", "Al": {"height_A": 0.57, "neighbours_A": {"O": [1.82, 1.82, 1.85]}, "next_atom_beyond_those_A": 2.34, "Voronoi_volume_A3": 10.7, "from_the_nearest_Cu_site_A": 0.3, "Bader_charge_e": 2.22}, "over_the_lowest_form_eV": {"r²SCAN": 0.0}}, {"form": "B", "Al": {"height_A": 0.57, "neighbours_A": {"O": [1.83, 1.83, 1.83]}, "next_atom_beyond_those_A": 2.51, "Voronoi_volume_A3": 10.3, "from_the_nearest_Cu_site_A": 0.24, "Bader_charge_e": 2.15}, "over_the_lowest_form_eV": {"r²SCAN": 0.08}}]}, {"defect": "Al in place of Cu, with one Cu vacancy", "searched": {"PET-MAD": {"starts": 292, "forms": 264, "paths": 225}, "r²SCAN": {"forms": 10, "paths": 7, "further_tops_looked_at": 8}}, "forms": [{"form": "A", "Al": {"height_A": 0.59, "neighbours_A": {"O": [1.81, 1.81, 1.82]}, "next_atom_beyond_those_A": 2.37, "Voronoi_volume_A3": 10.5, "from_the_nearest_Cu_site_A": 0.33, "Bader_charge_e": 2.25}, "emptiest_Cu_site_before_it_was_emptied": {"height_A": 0.31, "neighbours_A": {"O": [2.0, 2.07, 2.19], "Cu": [2.27, 2.49, 2.49]}, "next_atom_beyond_those_A": 2.63, "Voronoi_volume_A3": 11.8}, "nearest_atom_to_that_site_now_A": 1.89, "Al_to_that_A": 4.53, "over_the_lowest_form_eV": {"r²SCAN": 0.0}}, {"form": "B", "Al": {"height_A": 0.59, "neighbours_A": {"O": [1.79, 1.82, 1.83]}, "next_atom_beyond_those_A": 2.36, "Voronoi_volume_A3": 10.5, "from_the_nearest_Cu_site_A": 0.31, "Bader_charge_e": 2.24}, "emptiest_Cu_site_before_it_was_emptied": {"height_A": 0.31, "neighbours_A": {"O": [2.0, 2.07, 2.19], "Cu": [2.27, 2.49, 2.49]}, "next_atom_beyond_those_A": 2.63, "Voronoi_volume_A3": 11.8}, "nearest_atom_to_that_site_now_A": 1.87, "Al_to_that_A": 4.41, "over_the_lowest_form_eV": {"r²SCAN": 0.0}}, {"form": "C", "Al": {"height_A": 0.59, "neighbours_A": {"O": [1.8, 1.82, 1.82]}, "next_atom_beyond_those_A": 2.48, "Voronoi_volume_A3": 10.2, "from_the_nearest_Cu_site_A": 0.26, "Bader_charge_e": 2.19}, "emptiest_Cu_site_before_it_was_emptied": {"height_A": 0.31, "neighbours_A": {"O": [2.0, 2.07, 2.19], "Cu": [2.27, 2.49, 2.49]}, "next_atom_beyond_those_A": 2.63, "Voronoi_volume_A3": 11.8}, "nearest_atom_to_that_site_now_A": 1.85, "Al_to_that_A": 4.34, "over_the_lowest_form_eV": {"r²SCAN": 0.08}}, {"form": "D", "Al": {"height_A": 0.45, "neighbours_A": {"O": [1.82, 1.84, 1.87]}, "next_atom_beyond_those_A": 2.28, "Voronoi_volume_A3": 10.4, "from_the_nearest_Cu_site_A": 1.92, "Bader_charge_e": 2.25}, "emptiest_Cu_site_before_it_was_emptied": {"height_A": 0.31, "neighbours_A": {"O": [2.0, 2.07, 2.19], "Cu": [2.27, 2.49, 2.49]}, "next_atom_beyond_those_A": 2.63, "Voronoi_volume_A3": 11.8}, "nearest_atom_to_that_site_now_A": 1.99, "Al_to_that_A": 2.51, "over_the_lowest_form_eV": {"r²SCAN": 1.38}}], "lowest_form_over_the_lowest_state_of_Al_here_eV": {"r²SCAN": 0.0, "PBEsol": 0.0, "RPBE": 0.0}, "main_hops": [{"hop": 1, "between_forms": ["one that isn't listed", "one that isn't listed"], "atoms_that_move_A": [["Cu", 2.68], ["Cu", 2.3]], "Cu_at_the_top": {"height_A": -1.29, "neighbours_A": {"Cu": [2.32, 2.35, 2.42, 2.56, 2.56]}, "next_atom_beyond_those_A": 2.9, "Voronoi_volume_A3": 15.6, "Bader_charge_e": 0.11}, "top_over_the_lowest_form_eV": {"r²SCAN": 1.89}}, {"hop": 2, "between_forms": ["one that isn't listed", "B"], "atoms_that_move_A": [["Al", 2.74]], "Al_at_the_top": {"height_A": 0.38, "neighbours_A": {"O": [1.75, 1.84]}, "next_atom_beyond_those_A": 2.35, "Voronoi_volume_A3": 10.8, "Bader_charge_e": 2.11}, "top_over_the_lowest_form_eV": {"r²SCAN": 1.92}}, {"hop": 3, "between_forms": ["D", "A"], "atoms_that_move_A": [["Al", 2.65]], "Al_at_the_top": {"height_A": 0.34, "neighbours_A": {"O": [1.75, 1.83]}, "next_atom_beyond_those_A": 2.32, "Voronoi_volume_A3": 11.3, "Bader_charge_e": 2.09}, "top_over_its_two_ends_eV": {"r²SCAN": [0.58, 1.96]}, "top_over_the_lowest_form_eV": {"r²SCAN": 1.96}}, {"hop": 4, "between_forms": ["D", "B"], "atoms_that_move_A": [["Al", 2.48]], "Al_at_the_top": {"height_A": 0.36, "neighbours_A": {"O": [1.74, 1.83]}, "next_atom_beyond_those_A": 2.35, "Voronoi_volume_A3": 11.0, "Bader_charge_e": 2.16}, "top_over_its_two_ends_eV": {"r²SCAN": [0.59, 1.98]}, "top_over_the_lowest_form_eV": {"r²SCAN": 1.98}}], "lowest_route_along_[-101]": {"hops_in_a_repeat": 16, "repeat_A": {"[-101]": 6.32, "[1-21]": 6.57}, "highest_hop": 4, "migration_barrier_eV": {"r²SCAN": 1.98, "PBEsol": 1.95, "RPBE": 1.64}}, "lowest_route_along_[1-21]": {"hops_in_a_repeat": 16, "repeat_A": {"[-101]": 6.32, "[1-21]": 6.57}, "highest_hop": 4, "migration_barrier_eV": {"r²SCAN": 1.98, "PBEsol": 1.95, "RPBE": 1.64}}}, {"defect": "Al as an interstitial, or on a site beside an interstitial Cu atom", "searched": {"PET-MAD": {"starts": 171, "forms": 53, "paths": 169}, "r²SCAN": {"forms": 10, "paths": 5, "further_tops_looked_at": 4}}, "forms": [{"form": "A", "Al": {"height_A": 0.55, "neighbours_A": {"O": [1.82, 1.84, 1.85]}, "next_atom_beyond_those_A": 2.33, "Voronoi_volume_A3": 10.7, "from_the_nearest_Cu_site_A": 0.3, "Bader_charge_e": 2.19}, "Cu_atom_farthest_off_a_site": {"height_A": 0.09, "neighbours_A": {"O": [2.16, 2.44, 2.44], "Cu": [2.3, 2.31, 2.57, 2.66, 2.66, 2.66], "Al": [2.56, 2.7]}, "next_atom_beyond_those_A": 2.8, "Voronoi_volume_A3": 11.2, "from_the_nearest_Cu_site_A": 2.04}, "Al_to_that_A": 5.04, "host_atoms_well_off_their_sites": 1, "over_the_lowest_form_eV": {"r²SCAN": 0.0}}, {"form": "B", "Al": {"height_A": 0.55, "neighbours_A": {"O": [1.83, 1.84, 1.86]}, "next_atom_beyond_those_A": 2.35, "Voronoi_volume_A3": 10.7, "from_the_nearest_Cu_site_A": 0.29, "Bader_charge_e": 2.21}, "Cu_atom_farthest_off_a_site": {"height_A": 0.07, "neighbours_A": {"O": [2.08, 2.43, 2.49], "Cu": [2.29, 2.32, 2.49, 2.55, 2.61], "Al": [2.57]}, "next_atom_beyond_those_A": 2.78, "Voronoi_volume_A3": 11.3, "from_the_nearest_Cu_site_A": 2.04}, "Al_to_that_A": 2.96, "host_atoms_well_off_their_sites": 1, "over_the_lowest_form_eV": {"r²SCAN": 0.05}}, {"form": "C", "Al": {"height_A": 0.41, "neighbours_A": {"O": [1.86, 1.87, 1.89]}, "next_atom_beyond_those_A": 2.29, "Voronoi_volume_A3": 10.7, "from_the_nearest_Cu_site_A": 1.87, "Bader_charge_e": 2.21}, "Cu_atom_farthest_off_a_site": {"height_A": 0.21, "neighbours_A": {"O": [2.13, 2.18, 2.37], "Cu": [2.27, 2.4, 2.47, 2.63], "Al": [2.59, 2.65]}, "next_atom_beyond_those_A": 2.75, "Voronoi_volume_A3": 11.3, "from_the_nearest_Cu_site_A": 2.08}, "Al_to_that_A": 4.39, "host_atoms_well_off_their_sites": 1, "over_the_lowest_form_eV": {"r²SCAN": 1.29}}], "main_hops": [{"hop": 1, "between_forms": ["C", "B"], "atoms_that_move_A": [["Al", 2.64]], "Al_at_the_top": {"height_A": 0.3, "neighbours_A": {"O": [1.77, 1.85]}, "next_atom_beyond_those_A": 2.37, "Voronoi_volume_A3": 11.3, "Bader_charge_e": 2.08}, "top_over_its_two_ends_eV": {"r²SCAN": [0.32, 1.57]}, "top_over_the_lowest_form_eV": {"r²SCAN": 1.61}}, {"hop": 2, "between_forms": ["one that isn't listed", "one that isn't listed"], "atoms_that_move_A": [["Al", 2.75], ["Cu", 1.52]], "Al_at_the_top": {"height_A": 0.33, "neighbours_A": {"O": [1.77, 1.89]}, "next_atom_beyond_those_A": 2.33, "Voronoi_volume_A3": 10.8, "Bader_charge_e": 2.08}, "top_over_the_lowest_form_eV": {"r²SCAN": 1.63}}], "lowest_route_along_[-101]": {"hops_in_a_repeat": 14, "repeat_A": {"[-101]": 8.85, "[1-21]": 2.19}, "highest_hop": 2, "migration_barrier_eV": {"r²SCAN": 1.63, "PBEsol": 1.62, "RPBE": 1.37}}, "lowest_route_along_[1-21]": {"hops_in_a_repeat": 14, "repeat_A": {"[-101]": 8.85, "[1-21]": 2.19}, "highest_hop": 2, "migration_barrier_eV": {"r²SCAN": 1.63, "PBEsol": 1.62, "RPBE": 1.37}}}], "result": {"in the perfect crystal": {"carried_in_r²SCAN_by": "Al in place of Cu, with one Cu vacancy", "activation_energy_eV": {"r²SCAN": 1.88, "PBEsol": 1.98, "RPBE": 1.64}}, "along [-101]": {"carried_in_r²SCAN_by": "Al in place of Cu, with one Cu vacancy", "activation_energy_eV": {"r²SCAN": 1.98, "PBEsol": 1.95, "RPBE": 1.64}}, "along [1-21]": {"carried_in_r²SCAN_by": "Al in place of Cu, with one Cu vacancy", "activation_energy_eV": {"r²SCAN": 1.98, "PBEsol": 1.95, "RPBE": 1.64}}, "easiest_direction_less_the_perfect_crystal_eV": {"r²SCAN": 0.1, "PBEsol": -0.04, "RPBE": 0.0}, "with_the_segregation_energy_counted": {"about": "That difference plus the segregation energy is the change in the activation energy of the flux of Al, while it's dilute and in equilibrium with the perfect crystal. A strongly bound one soon fills its sites, and then gains less."}, "log10_rates": {"about": "The common logarithm of (kT/h) exp(−E/kT), per second, with that activation energy as E. The prefactor is assumed, and entropies and correlation are left out, so it may be off by a few powers of ten.", "at_100_C": {"easiest direction": {"r²SCAN": -13.9, "PBEsol": -13.4, "RPBE": -9.3, "spread": 4.6}, "perfect crystal": {"r²SCAN": -12.5, "PBEsol": -13.9, "RPBE": -9.3, "spread": 4.6}}, "at_400_C": {"easiest direction": {"r²SCAN": -1.7, "PBEsol": -1.5, "RPBE": 0.9, "spread": 2.6}, "perfect crystal": {"r²SCAN": -0.9, "PBEsol": -1.7, "RPBE": 0.9, "spread": 2.6}}}}, "structures": {"of": "Al in place of Cu, with one Cu vacancy, at the interface, relaxed in r²SCAN", "cell_A": [[8.8491, 2.1896, 0.0], [-6.3208, 6.5688, 0.0], [0.0, 0.0, 25.072]], "interface_at_z_A": 12.54, "symbols": "O O O O O O O O O O O O Al Al Al Al Cu Cu Cu Cu Cu Cu Cu Cu Cu Cu Cu Cu Cu Al Al Al Al O O O O O O O O O O O O Al Al Al Al Al Al Al Al O O O O O O O O O O O O Al Al Al Al Al Al Al Al O O O O O O O O O O O O Al Al Al Al Al Al Al Al Cu Cu Cu Cu Cu Cu Cu Cu Cu Cu Cu Cu Cu Cu Cu Cu Cu Cu Cu Cu Cu Cu Cu Cu Cu Cu Cu Cu Cu Cu Cu Cu Cu Cu Cu Cu Cu Cu Cu Cu Cu Cu Cu Cu Cu Cu Cu Cu Cu Cu Cu Cu Cu Cu Cu Cu Cu Cu Cu Cu Cu Cu Cu Cu Cu Cu Cu Cu Cu Cu Cu Cu Cu Cu Cu Cu Cu Cu Cu Cu Al", "lowest_form_A": [[1.09, 8.31, 20.95], [-5.21, 5.55, 20.95], [0.33, 1.47, 20.95], [4.24, 5.03, 20.96], [-2.05, 2.28, 20.99], [-2.84, 4.76, 20.97], [-3.32, 7.21, 20.99], [-0.78, 6.64, 20.97], [4.77, 2.58, 20.96], [-0.18, 3.92, 20.97], [2.38, 3.34, 20.96], [1.58, 5.84, 20.99], [3.16, 6.22, 21.51], [6.34, 2.92, 21.51], [-1.26, 5.11, 21.52], [1.89, 1.81, 21.51], [3.82, 5.11, 23.73], [2.57, 7.31, 23.79], [7.57, 2.88, 23.79], [-2.49, 2.88, 23.58], [-3.76, 5.08, 23.58], [1.24, 0.76, 23.79], [0.01, 2.96, 23.58], [-1.26, 5.11, 23.91], [-2.58, 7.28, 23.58], [2.52, 2.94, 23.73], [1.28, 5.16, 23.58], [-0.04, 7.29, 23.58], [5.05, 2.9, 23.73], [4.26, 1.02, 13.59], [1.3, 4.24, 13.57], [-6.18, 6.59, 13.59], [5.66, 5.54, 13.64], [0.25, 5.53, 14.26], [-2.34, 6.09, 14.34], [-1.61, 3.58, 14.35], [3.37, 2.28, 14.36], [0.75, 2.82, 14.34], [-4.71, 6.92, 14.35], [-4.27, 4.46, 14.32], [2.01, 7.25, 14.26], [2.79, 4.69, 14.36], [-1.04, 1.09, 14.33], [5.21, 3.98, 14.32], [-0.38, 7.93, 14.19], [-1.26, 5.08, 15.28], [1.89, 1.81, 15.31], [3.17, 6.19, 15.28], [6.31, 2.89, 15.24], [-0.63, 2.52, 15.62], [-3.78, 5.82, 15.52], [3.79, 3.64, 15.63], [0.64, 6.91, 15.74], [6.71, 4.25, 16.53], [0.52, 1.48, 16.56], [-0.27, 4.08, 16.52], [3.54, 7.55, 16.51], [-2.64, 4.76, 16.54], [2.88, 0.78, 16.54], [2.29, 3.17, 16.55], [4.96, 2.54, 16.5], [4.14, 5.16, 16.55], [-0.87, 6.45, 16.54], [1.79, 5.84, 16.53], [7.3, 1.89, 16.51], [-6.3, 6.56, 17.45], [-3.16, 3.28, 17.44], [-1.91, 7.65, 17.45], [1.27, 4.35, 17.47], [-1.27, 5.09, 17.9], [1.9, 1.81, 17.9], [3.18, 6.19, 17.9], [6.32, 2.92, 17.89], [0.86, 3.01, 18.76], [-1.77, 3.6, 18.76], [-0.98, 1.03, 18.75], [-2.3, 6.29, 18.77], [-4.93, 6.88, 18.76], [-4.13, 4.32, 18.76], [5.28, 4.1, 18.76], [2.65, 4.7, 18.76], [3.45, 2.12, 18.76], [2.12, 7.38, 18.74], [-0.51, 7.98, 18.74], [0.29, 5.4, 18.76], [-0.63, 2.55, 19.8], [-3.79, 5.84, 19.8], [3.79, 3.65, 19.81], [0.63, 6.93, 19.8], [-6.32, 6.57, 20.02], [5.68, 5.47, 20.04], [4.43, 1.1, 20.04], [1.27, 4.37, 20.04], [5.07, 4.41, 0.67], [3.82, 6.61, 0.7], [-6.32, 6.6, 0.74], [-1.25, 2.25, 0.65], [-2.56, 4.38, 0.7], [-3.78, 6.58, 0.66], [1.25, 2.24, 0.69], [0.04, 4.41, 0.7], [-1.28, 6.65, 0.69], [3.78, 2.22, 0.68], [2.53, 4.43, 0.67], [1.23, 6.61, 0.66], [6.31, 2.2, 0.71], [6.32, 3.71, 2.74], [5.04, 5.9, 2.77], [-5.06, 5.9, 2.77], [-0.0, 1.53, 2.76], [-1.27, 3.72, 2.74], [-2.54, 5.9, 2.75], [2.52, 1.52, 2.74], [1.27, 3.72, 2.76], [-0.02, 5.9, 2.74], [5.04, 1.54, 2.77], [3.79, 3.72, 2.74], [2.52, 5.91, 2.74], [1.25, 8.09, 2.77], [-2.54, 3.01, 4.82], [-3.8, 5.2, 4.84], [1.25, 0.82, 4.84], [-0.01, 3.02, 4.81], [-1.28, 5.2, 4.83], [-2.55, 7.39, 4.83], [2.52, 3.02, 4.82], [1.25, 5.21, 4.81], [-0.02, 7.39, 4.82], [5.04, 3.02, 4.82], [3.78, 5.21, 4.83], [2.52, 7.39, 4.84], [7.58, 3.01, 4.82], [-1.28, 2.31, 6.89], [-2.56, 4.51, 6.91], [-3.82, 6.69, 6.94], [1.25, 2.32, 6.88], [-0.02, 4.5, 6.87], [-1.29, 6.69, 6.9], [3.76, 2.32, 6.89], [2.51, 4.52, 6.88], [1.24, 6.69, 6.91], [6.3, 2.32, 6.86], [5.05, 4.52, 6.91], [3.77, 6.7, 6.93], [-6.33, 6.69, 6.92], [-0.01, 1.62, 8.95], [-1.31, 3.81, 8.94], [-2.55, 6.0, 9.02], [2.49, 1.61, 9.0], [1.26, 3.83, 8.91], [-0.03, 5.95, 8.96], [5.03, 1.61, 8.91], [3.77, 3.82, 8.94], [2.5, 6.01, 9.02], [1.23, 8.18, 8.96], [6.32, 3.8, 8.96], [5.04, 6.0, 9.01], [1.19, 0.91, 11.14], [0.03, 3.19, 10.88], [-1.32, 5.3, 11.11], [-2.56, 7.51, 11.08], [2.47, 3.13, 11.01], [1.25, 5.3, 11.14], [-0.08, 7.45, 10.94], [5.06, 3.07, 10.95], [3.81, 5.29, 11.07], [2.45, 7.5, 11.16], [7.58, 3.07, 11.05], [-2.54, 3.09, 11.11], [-5.09, 5.99, 9.05], [3.82, 3.65, 12.87], [-3.84, 5.29, 11.12], [-0.83, 2.43, 12.85], [0.65, 6.88, 13.12]], "top_of_the_easiest_route_A": [[1.09, 8.31, 20.95], [-5.21, 5.55, 20.95], [0.33, 1.47, 20.95], [4.24, 5.03, 20.96], [-2.05, 2.28, 20.99], [-2.84, 4.76, 20.97], [-3.32, 7.21, 20.99], [-0.78, 6.64, 20.97], [4.77, 2.58, 20.96], [-0.18, 3.92, 20.97], [2.38, 3.34, 20.96], [1.58, 5.84, 20.99], [3.16, 6.22, 21.51], [6.34, 2.92, 21.51], [-1.26, 5.11, 21.52], [1.89, 1.81, 21.51], [3.82, 5.11, 23.73], [2.57, 7.31, 23.79], [7.57, 2.88, 23.79], [-2.49, 2.88, 23.58], [-3.76, 5.08, 23.58], [1.24, 0.76, 23.79], [0.01, 2.96, 23.58], [-1.26, 5.11, 23.91], [-2.58, 7.28, 23.58], [2.52, 2.94, 23.73], [1.28, 5.16, 23.58], [-0.04, 7.29, 23.58], [5.05, 2.9, 23.73], [4.5, 1.27, 13.62], [1.19, 4.45, 13.67], [-6.36, 6.56, 13.67], [5.39, 5.34, 13.5], [0.1, 5.57, 14.33], [-2.36, 6.28, 14.34], [-1.83, 3.86, 13.85], [3.32, 2.31, 14.33], [0.67, 2.93, 14.36], [-4.81, 6.94, 14.33], [-4.23, 4.5, 14.26], [2.03, 7.24, 14.32], [2.78, 4.73, 14.35], [-1.08, 1.24, 14.41], [5.15, 3.94, 14.41], [-0.33, 8.06, 14.36], [-1.27, 5.14, 15.35], [1.86, 1.84, 15.26], [3.14, 6.24, 15.27], [6.3, 2.93, 15.33], [-0.59, 2.49, 15.72], [-3.86, 5.88, 15.55], [3.76, 3.66, 15.65], [0.62, 6.96, 15.51], [6.7, 4.32, 16.53], [0.54, 1.47, 16.58], [-0.33, 4.07, 16.53], [3.55, 7.57, 16.54], [-2.67, 4.78, 16.47], [2.88, 0.82, 16.52], [2.26, 3.19, 16.54], [4.92, 2.6, 16.58], [4.12, 5.2, 16.54], [-0.87, 6.48, 16.56], [1.76, 5.87, 16.52], [7.29, 1.91, 16.55], [-6.33, 6.55, 17.47], [-3.18, 3.31, 17.45], [-1.91, 7.67, 17.45], [1.25, 4.4, 17.45], [-1.27, 5.13, 17.92], [1.9, 1.82, 17.9], [3.15, 6.2, 17.89], [6.31, 2.91, 17.92], [0.84, 3.02, 18.75], [-1.78, 3.62, 18.76], [-0.98, 1.04, 18.76], [-2.32, 6.3, 18.76], [-4.94, 6.89, 18.76], [-4.14, 4.33, 18.75], [5.28, 4.12, 18.77], [2.64, 4.71, 18.76], [3.44, 2.13, 18.77], [2.11, 7.39, 18.76], [-0.52, 7.98, 18.77], [0.28, 5.41, 18.76], [-0.64, 2.56, 19.8], [-3.8, 5.84, 19.8], [3.79, 3.65, 19.81], [0.63, 6.93, 19.8], [-6.32, 6.57, 20.03], [5.68, 5.48, 20.04], [4.43, 1.1, 20.04], [1.27, 4.37, 20.04], [5.11, 4.34, 0.66], [3.86, 6.55, 0.68], [-6.28, 6.54, 0.74], [-1.21, 2.19, 0.65], [-2.51, 4.31, 0.69], [-3.74, 6.52, 0.64], [1.29, 2.18, 0.7], [0.09, 4.35, 0.68], [-1.24, 6.59, 0.7], [3.82, 2.15, 0.67], [2.58, 4.37, 0.67], [1.28, 6.54, 0.66], [6.36, 2.14, 0.69], [6.41, 3.59, 2.72], [5.13, 5.78, 2.74], [-4.97, 5.78, 2.74], [0.07, 1.42, 2.76], [-1.18, 3.6, 2.73], [-2.45, 5.78, 2.73], [2.6, 1.4, 2.73], [1.36, 3.6, 2.75], [0.07, 5.79, 2.73], [5.13, 1.42, 2.76], [3.87, 3.6, 2.73], [2.6, 5.8, 2.73], [1.34, 7.97, 2.76], [-2.41, 2.84, 4.79], [-3.68, 5.04, 4.79], [1.37, 0.65, 4.81], [0.11, 2.85, 4.81], [-1.15, 5.04, 4.8], [-2.42, 7.22, 4.81], [2.65, 2.84, 4.8], [1.38, 5.04, 4.8], [0.11, 7.22, 4.82], [5.17, 2.84, 4.82], [3.9, 5.03, 4.8], [2.64, 7.22, 4.82], [7.69, 2.84, 4.82], [-1.13, 2.09, 6.87], [-2.39, 4.28, 6.84], [-3.66, 6.47, 6.87], [1.41, 2.09, 6.85], [0.15, 4.3, 6.86], [-1.12, 6.49, 6.88], [3.93, 2.08, 6.9], [2.68, 4.3, 6.86], [1.41, 6.48, 6.9], [6.46, 2.09, 6.91], [5.21, 4.28, 6.87], [3.94, 6.48, 6.86], [-6.19, 6.47, 6.9], [0.17, 1.34, 8.92], [-1.1, 3.54, 8.88], [-2.34, 5.72, 8.9], [2.69, 1.29, 8.96], [1.47, 3.54, 8.86], [0.2, 5.73, 8.95], [5.22, 1.34, 9.01], [3.98, 3.53, 8.92], [2.72, 5.74, 8.96], [1.42, 7.92, 9.01], [6.49, 3.52, 8.99], [5.24, 5.72, 8.89], [-4.9, 5.72, 8.95], [1.42, 0.58, 11.1], [0.27, 2.83, 10.84], [-2.3, 7.12, 11.13], [2.72, 2.72, 10.89], [1.53, 4.93, 11.07], [0.21, 7.15, 11.1], [5.22, 2.76, 11.12], [4.04, 5.01, 10.99], [2.7, 7.19, 11.07], [7.8, 2.81, 11.11], [-2.35, 2.81, 11.01], [-0.99, 4.96, 10.93], [3.58, 3.64, 12.84], [-3.63, 4.97, 10.91], [-0.77, 2.39, 12.83], [-2.41, 5.31, 12.89]]}, "run_times": ["search for forms and paths on the learned potential PET-MAD, 22 runs (107 to 176 atoms): 2 to 5,005 s each on 8 vCPUs (AMD EPYC, Intel Xeon).", "search for forms and paths on the learned potential PET-MAD, 2 runs (174 to 176 atoms): 4,964 to 6,247 s each on 16 vCPUs (AMD EPYC).", "r²SCAN relaxations of forms, paths and saddles in the DFT code, 39 runs (174 to 176 atoms): 135 to 2,984 s each on 16 vCPUs (AMD EPYC, Intel Xeon).", "r²SCAN single point, with a search for lower electronic states, in the DFT code, 20 runs (107 to 176 atoms): 36 to 67 s each on one H100.", "PBEsol stresses of the perfect crystal, for its lattice, in the DFT code (1 atoms): 4 s on 16 vCPUs (AMD EPYC).", "PBEsol single point, with a search for lower electronic states, in the DFT code, 13 runs (107 to 176 atoms): 23 to 42 s each on one H100.", "RPBE stresses of the perfect crystal, for its lattice, in the DFT code (1 atoms): 5 s on 16 vCPUs (AMD EPYC).", "RPBE single point, with a search for lower electronic states, in the DFT code, 13 runs (107 to 176 atoms): 24 to 38 s each on one H100.", "r²SCAN single point, with a search for lower electronic states, in the DFT code, 2 runs (108 to 175 atoms): 441 to 861 s each on 16 vCPUs (AMD EPYC).", "PBEsol single point, with a search for lower electronic states, in the DFT code, 2 runs (108 to 175 atoms): 281 to 433 s each on 16 vCPUs (AMD EPYC).", "RPBE single point, with a search for lower electronic states, in the DFT code, 2 runs (108 to 175 atoms): 298 to 489 s each on 16 vCPUs (AMD EPYC).", "r²SCAN relaxations of forms, paths and saddles in the DFT code, 11 runs (107 to 108 atoms): 166 to 1,249 s each on 8 vCPUs (AMD EPYC, Intel Xeon)."]}